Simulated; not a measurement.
{"formula": "LaMgCu2", "space_group": "P6_3/mmc", "property": "surface energy and work function", "of": {"face": "(1 0 -1 1)", "termination": "half a plane of Mg, with La at 0.30 Å beneath it as cut"}, "method": {"name": "r²SCAN on a slab", "program": "dft"}, "notes": ["The cut leaves half of one plane on each side, and a face that ends in a whole plane can have very different values.", "The slab is bare and stoichiometric. A learned potential (PET-OMat) chose its cut and starting positions, from which r²SCAN relaxed it."], "caution": "Some of these results are doubtful; see the notes after them.", "structure": {"cell": {"a": 4.555, "c": 9.288}, "sites": [["La", "2c", "1/3", "2/3", 0.25], ["Mg", "2a", 0, 0, 0], ["Cu", "4f", "1/3", "2/3", 0.5601]], "relaxed_in": "r²SCAN", "starting_structure": "a calculated one from the Materials Project", "slab": {"atoms": 48, "thickness_A": 10.9, "surface_cell": {"a": 9.11, "b": 10.34, "gamma": 77.3}}}, "values": {"surface_energy_J_per_m2": null, "work_function_eV": null}, "ground_state": {"method": "r²SCAN", "program": "dft", "energy_above_hull_meV_per_atom": 29, "magnetic_order": "none"}, "notes_on_the_results": {"notes": ["More than 3.5 Å below the face, neighbouring atoms move 0.8 Å against each other as the slab relaxes, so it may no longer be a piece of this crystal. So its figures are unreliable, and none is given as a value.", "The cut breaks 15.2 La–Mg (3.51 Å), 13.1 La–Cu (2.88 to 3.17 Å), 10.9 Mg–Cu (2.69 Å) and 6.5 Cu–Cu (2.86 Å) bonds per nm², for the two new faces together.", "The remaining notes are on the crystal's structure and ground state.", "Learned potentials relaxed some other structures of this formula and put them higher, and DFT didn't calculate them, so one may still be lower.", "No moments are counted, by the atomic spheres and the net moment, but the run that gives the ground state's energy is spin-polarised, which the real crystal may not be. Its spin density's absolute value adds up to 0.09 μB per atom. Other results here may be for a state without spin."], "on_the_method": {"known_error": "None applies, since it gives no value."}}, "run_times": {"this_property": ["The learned potential PET-OMat, first guess at the structure, which DFT may not use (8 atoms): 13 s on 4 vCPUs (AMD EPYC).", "The learned potential PET-OMat, screening and relaxations of candidate slabs, 3 runs (at most 96 atoms): from 46 s (1 face) to 3.6 min (13 faces) on 16 vCPUs (Intel Xeon), summing to 5.2 min.", "r²SCAN relaxation in a fixed cell, 5 runs (spin-polarised, cell with vacuum): from 46 s (16 atoms, 64 k-points, 4 steps) to 12 min (48 atoms, 16 k-points, 9 steps) on 16 vCPUs (AMD EPYC), summing to 30 min.", "r²SCAN single point, 10 runs (spin-polarised): from 26 s (8 atoms, 1,008 k-points) to 14 min (24 atoms, 72 k-points, cell with vacuum) on 16 vCPUs (AMD EPYC), summing to 45 min.", "Together these used 21 vCPU-hours.", "These runs were for 5 cuts of its faces together."]}}